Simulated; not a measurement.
{"formula": "RbAg2VCl8", "space_group": "P-1", "property": "magnetic ground state among collinear orders", "method": {"name": "r²SCAN+rVV10", "program": "dft", "known_error": "On insulators without a U in our tests, it told rightly whether a magnet has a net moment or is an antiferromagnet in 124 of 135, missed measured ordered moments by 0.4 μB on average, and gave an order to 9 of 22 that really have none. Its competing phases and elements may have used any of our builds. Put on one zero, their energies agreed within 0.13 meV per atom in nine of ten, but about one magnetic run in fifty ended in another state."}, "notes": ["The moments are spins alone, and a site's is that within a sphere whose radius is about 0.4 of its atom's shortest bond.", "A label such as Cl2 counts that element's sites, in the structure's order.", "Without a U, the gap in r²SCAN+rVV10 of a compound with moments on an open d shell can be several times too narrow."], "caution": "Some of these results are doubtful; see the notes after them.", "values": {"magnetic_order": "antiferromagnetic", "kind_of_order_is_decided_in_this_method": true, "net_moment_μB_per_formula_unit": 0.0, "site_moments_μB": {"Ag": [0.13, -0.13], "V": [0.93, -0.93], "Cl2": [0.04, -0.04], "Cl4": [0.09, -0.09]}, "list_of_orders": [{"order": "the ground state's order (spins opposed in all of the V–V pairs at 6.11 Å, all at 6.35 Å and none at 7.78 Å)", "energy_meV_per_magnetic_atom": -2.6}, {"order": "spins opposed in all of the V–V pairs at 6.11 Å, none at 6.35 Å and all at 7.78 Å", "energy_meV_per_magnetic_atom": -1.9}, {"order": "spins opposed in none of the V–V pairs at 6.11 Å, all at 6.35 Å and all at 7.78 Å", "energy_meV_per_magnetic_atom": -1.0}, {"order": "parallel spins on V", "energy_meV_per_magnetic_atom": 0}]}, "structure": {"cell": {"a": 6.351, "b": 6.135, "c": 7.743, "alpha": 76.53, "beta": 86.04, "gamma": 87.57}, "sites": [["Rb", "1a", 0, 0, 0], ["Ag", "2i", 0.4672, 0.509, 0.7639], ["V", "1g", 0, 0.5, 0.5], ["Cl", "2i", 0.0147, 0.5558, 0.7857], ["Cl", "2i", 0.1746, 0.8178, 0.3934], ["Cl", "2i", 0.3229, 0.2905, 0.5372], ["Cl", "2i", 0.493, 0.2119, 0.0561]], "relaxed_in": "r²SCAN+rVV10", "starting_structure": "a calculated one from the Alexandria database"}, "ground_state": {"method": "r²SCAN+rVV10", "program": "dft", "energy_above_hull_meV_per_atom": 50}, "notes_on_the_results": {"notes": ["By their coarse meshes of k-points, the list's energies can be several meV off.", "The crystal's relaxation moved far from the starting structure.", "Spins are opposed in all of the V–V pairs at 6.14 Å and in all at 6.35 Å. The spins form alternating (110) layers, 4.4 Å apart.", "This is the lowest state found from 24 collinear starts. The list's distances and energies, per V, are from rougher runs with fewer k-points, on the structure relaxed from parallel spins. With the two compared states relaxed and with the full k-points, this state lies 10.7 meV per V below the state whose large V spins are parallel. The list leaves out further states, from +19.5 up."]}}